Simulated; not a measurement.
{"formula": "NaNiInCl6", "space_group": "P-31c", "property": "relaxed structure and formation energy", "method": {"name": "r²SCAN+U (U = 2.4 eV on Ni)", "program": "dft", "known_error": "On oxides and halides with a U in our tests, it missed measured formation enthalpies by 0.03 eV per atom and volumes by 1% on average. Its competing phases and elements may have used any of our builds. Put on one zero, their energies agreed within 0.13 meV per atom in nine of ten, but about one magnetic run in fifty ended in another state."}, "notes": ["A learned potential took the relaxation's first steps, and DFT finished it. No distortion of lower symmetry was looked for, except any that an order of spins or orbitals brings, so the crystal may be unstable against one.", "The hull is built from a list of measured and predicted phases of these elements, in the same method. Most of those were relaxed by a learned potential and then loosely by DFT, which in a few left the potential's cell as it was.", "The energies of the metals with a U, and of O₂, F₂ and Cl₂, each have a shift that is fitted to measured formation enthalpies.", "The formation energy is relative to bcc Na, Ni's fitted energy, tetragonal In and Cl₂'s fitted energy.", "Our list of phases has no other structure of this formula, so none was compared.", "In our tests on five chlorides and bromides, the gap in r²SCAN with a U was up to 1.5 eV too narrow.", "r²SCAN+U can choose the wrong magnetic order, or give one to a crystal that really has none."], "caution": "Some of these results are doubtful; see the notes after them.", "structure": {"cell": {"a": 6.356, "c": 12.302}, "sites": [["Na", "2b", 0, 0, 0], ["Ni", "2c", "1/3", "2/3", 0.25], ["In", "2d", "2/3", "1/3", 0.25], ["Cl", "12i", 0.0128, 0.3655, 0.1362]], "relaxed_in": "r²SCAN+U (U = 2.4 eV on Ni)", "before_relaxation": {"source": "a calculated one from the Alexandria database", "space_group": "P-31c", "cell": {"a": 6.412, "c": 12.53}, "sites": [["Na", "2b", 0, 0, 0], ["Ni", "2c", "1/3", "2/3", 0.25], ["In", "2d", "2/3", "1/3", 0.25], ["Cl", "12i", 0.0162, 0.3703, 0.1381]]}}, "values": {"formation_energy_eV_per_atom": -1.427, "energy_above_hull_meV_per_atom": 3, "band_gap_eV": 3.6, "gap_is_direct": false, "least_direct_gap_eV": 3.75, "density_g_per_cm3": 3.16, "volume_Å3_per_atom": 23.91, "magnetic_order": "ferromagnetic", "kind_of_order_is_decided_in_this_method": false, "net_moment_μB_per_formula_unit": 2.0, "dimensions_of_bonding": 3, "is_polar": false, "nearest_neighbours_Å": {"Ni–Cl": 2.42, "In–Cl": 2.53, "Na–Cl": 2.83}, "neighbours": {"Na": "6 Cl at 2.83 Å [NaCl₆ octahedron]", "Ni": "6 Cl at 2.42 Å [NiCl₆ octahedron, angles 87 to 94°]", "In": "6 Cl at 2.53 Å [InCl₆ octahedron, angles 82 to 94°]", "Cl": "1 Ni at 2.42 Å, 1 In at 2.53 Å (Ni–Cl–In 96°) and 1 Na at 2.83 Å"}, "shortest_distances_of_other_pairs_Å": {"Ni–In": 3.67}, "lowest_mixture_of_other_formulas": [{"formula": "Na3InCl6", "space_group": "P-31c", "share_of_atoms": 0.37, "formation_energy_eV_per_atom": -1.815, "structure_is_from": "the Materials Project"}, {"formula": "NiCl2", "space_group": "R-3m", "share_of_atoms": 0.333, "formation_energy_eV_per_atom": -1.044, "structure_is_from": "the Materials Project"}, {"formula": "InCl3", "space_group": "C2/m", "share_of_atoms": 0.296, "formation_energy_eV_per_atom": -1.381, "structure_is_by_analogy": true}], "energy_above_that_mixture_meV_per_atom": 3}, "notes_on_the_results": {"notes": ["The lowest orders that were compared lie within 1 meV per magnetic atom of each other, so in this method the crystal would order only below about 10 K, if at all, unless other pairs of spins couple more strongly.", "Through its 6 Cl, Na shares corners with 6 Ni and 6 In. Through its 6 Cl, Ni shares edges with 3 In, and corners with 6 Na. Through its 6 Cl, In shares edges with 3 Ni, and corners with 6 Na.", "The magnetic order is undecided, since the lowest states are too close to rank with confidence.", "Occupations of the d shells' natural orbitals, out of 1 for each spin, with U = 2.4 eV on Ni: Ni, majority 1.00 × 5 and minority 1.00 × 3, 0.16 × 2.", "The band gap runs from the top of the valence bands at a point near k = (0.13, −0.07, 0.33) in the majority spin to the bottom of the conduction bands at a point near k = (0.2, 0.2, 0.5) in the other. At their nearest, the two edges' k-points lie 0.28 Å⁻¹ apart. The least direct gap within one spin lies at M. Here k is in the reciprocal axes of the conventional cell."]}, "run_times": {"relaxation_and_ground_state": ["The learned potential PET-OMat, first guess at the structure, which DFT may not use (18 atoms): 6 s on 4 vCPUs (AMD EPYC).", "r²SCAN+U single point, 4 runs (18 atoms, 32 k-points): from 12 s (light settings) to 24 s (spin-polarised, light settings) on 4 vCPUs (Intel Xeon), summing to 74 s.", "r²SCAN+U single point, 6 runs (spin-polarised): from 12 s to 31 s (both of those: 18 atoms, 108 k-points) on 16 vCPUs (Intel Xeon), summing to 2.0 min.", "r²SCAN+U relaxation (18 atoms, 32 k-points, spin-polarised, 6 steps): 15 s on 16 vCPUs (Intel Xeon).", "r²SCAN+U single point with band energies, 2 runs (18 atoms, 108 k-points, spin-polarised): 20 s (bands at 38 k-points) and 24 s (bands at 31 k-points) on 16 vCPUs (Intel Xeon).", "Together these used 53 vCPU-minutes."]}}